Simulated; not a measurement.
{"formula": "Cs3CdBr5", "space_group": "I4/mcm", "property": "Seebeck coefficient against doping and temperature", "of": {"carriers": "holes"}, "method": {"name": "Boltzmann equation at a constant relaxation time, on r²SCAN's bands with spin–orbit coupling and without rVV10", "program": "The DFT code and BoltzTraP2 26.3.1", "known_error": "In our only tests with gaps over 1 eV in r²SCAN, on three oxides and TiCoSb, whose gaps reach 2.2 eV, it fell short of all 14 measured coefficients, typically by a third. Our checks add no k-points between the lines that a note describes, so a value can occasionally be off by several times what they show, above all where many bands cross near an edge, as in a supercell."}, "notes": ["Each mass is that of one parabolic band with as many holes and the same conductivity or Seebeck coefficient.", "The values without an axis are for grains of all orientations side by side.", "While one sign of carrier conducts, the coefficient depends on how the relaxation time changes with energy, and not on its length. The second set of values has scattering in proportion to the density of states, which in doped crystals missed measurements by more, nearly always falling short, and sometimes had the wrong sign.", "The highest power factor is sought among the dopings of 10¹⁷ to 10²¹ per cm³ that give the coefficient the carriers' own sign, and leave the Fermi level within 0.5 eV of the gap.", "Doping only moves the Fermi level in the static crystal's bands, which is crude at 10²¹ per cm³. Phonon drag and polarons are left out, and whether the crystal can be so doped or so heated isn't calculated.", "The remaining notes are on the crystal's structure and ground state.", "The gap of a halide in r²SCAN+rVV10 is typically 25 to 35% too narrow, by our tests."], "caution": "Some of these results are doubtful; see the notes after them.", "values": {"net_doping_per_cm3": [1e+18, 1e+19, 1e+20, 1e+21], "seebeck_coefficient_microvolt_per_K": {"300 K": [742, 543, 346, 149], "600 K": [772, 574, 375, 170], "900 K": [784, 586, 387, 182]}, "seebeck_coefficient_with_scattering_by_density_of_states_microvolt_per_K": {"300 K": [659, 461, 268, null], "600 K": [747, 548, 350, 156], "900 K": [774, 575, 377, 176]}, "seebeck_coefficient_by_axis_microvolt_per_K": {"a": {"300 K": [null, null, null, null], "600 K": [null, null, null, null], "900 K": [null, null, null, null]}, "c": {"300 K": [null, null, null, null], "600 K": [null, null, null, null], "900 K": [null, null, null, null]}}, "conductivity_over_relaxation_time_1e18_per_ohm_m_s": {"300 K": [null, null, null, null], "600 K": [null, null, null, null], "900 K": [null, null, null, null]}, "conductivity_over_relaxation_time_by_axis_1e18_per_ohm_m_s": {"a": {"300 K": [null, null, null, null], "600 K": [null, null, null, null], "900 K": [null, null, null, null]}, "c": {"300 K": [null, null, null, null], "600 K": [null, null, null, null], "900 K": [null, null, null, null]}}, "fermi_level_below_the_valence_band_top_eV": {"300 K": [-0.16, -0.1, -0.04, 0.03], "600 K": [-0.38, -0.26, -0.14, -0.01], "900 K": [-0.61, -0.43, -0.26, -0.07]}, "conductivity_mass_in_electron_masses": {"300 K": [null, null, null, null], "600 K": [null, null, null, null], "900 K": [null, null, null, null]}, "seebeck_mass_in_electron_masses": {"300 K": [6.8, 6.8, 6.8, 6.0], "600 K": [4.3, 4.3, 4.3, 3.7], "900 K": [3.2, 3.2, 3.1, 2.7]}, "highest_power_factor_over_relaxation_time_1e10_W_per_m_K2_s": {"300 K": null, "600 K": null, "900 K": null}, "doping_at_that_power_factor_per_cm3": {"300 K": null, "600 K": null, "900 K": null}, "seebeck_coefficient_at_that_power_factor_microvolt_per_K": {"300 K": null, "600 K": null, "900 K": null}, "gap_of_these_bands_eV": 3.58}, "structure": {"cell": {"a": 9.419, "c": 15.826}, "sites": [["Cs", "4a", 0, 0, 0.25], ["Cs", "8h", 0.1526, 0.6526, 0], ["Cd", "4b", 0, 0.5, 0.25], ["Br", "4c", 0, 0, 0], ["Br", "16l", 0.155, 0.655, 0.3489]], "relaxed_in": "r²SCAN+rVV10", "starting_structure": "a measured one from the Crystallography Open Database"}, "ground_state": {"method": "r²SCAN+rVV10", "program": "dft", "energy_above_hull_meV_per_atom": 12, "magnetic_order": "none"}, "notes_on_the_results": {"notes": ["The holes are so heavy that they may hop rather than move in bands, which the calculation assumes.", "The bands have a gap of 3.58 eV, against a gap of 3.71 eV without spin–orbit coupling.", "Within 0.3 eV of their top, the valence bands have maxima at Γ (one valley), at the zone-boundary point k = (0.5, 0.5, 0) (one valley, 0.04 eV lower), at the zone-boundary point k = (0, 0, 1) (one valley, 0.04 eV lower), at Γ (one valley, 0.05 eV lower) and further off at other points. Here k is in the reciprocal axes of the conventional cell. Valleys with a barrier of under 15 meV between them count as one. Where two bands cross, the interpolation can make the crossing look like a valley.", "The sums count the calculated bands' states within 1.2 eV of the band edges, with BoltzTraP2's limit on the Fermi function's argument (fd._FD_XMAX) set to 60. For the second set, our script finds the mean squared velocity at each energy in bins of 0.005 meV, on up to eight randomly shifted k-meshes.", "BoltzTraP2 interpolated the bands from 559 k-points that symmetry leaves distinct, and misses further points near the edges by about 1 meV. The crystal's lattice planes lie up to 8.1 Å apart, so each k-point near a band edge was put on a line of 16 across the zone, at right angles to those planes. As a check, the sums were repeated with lines of half as many, with other random shifts. That changes the given tables of Seebeck coefficients and conductivities by 3% or less, with a coefficient's size taken as at least 86 μV/K and at most 500. Any that it changes by over 5%, or doesn't give, is null, as is an axis's coefficient wherever its conductivity is. So is any mass or power factor that rests on one, or itself changes by over 10%, or whose best doping isn't settled."]}, "run_times": {"this_property": ["r²SCAN single point, 2 runs (18 atoms): 13 s (16 k-points) and 20 s (75 k-points) on 4 vCPUs (AMD EPYC).", "r²SCAN single point with band energies, 2 runs (18 atoms, 16 k-points): 9 s (bands at 17 k-points) and 11 s (bands at 31 k-points) on 16 vCPUs (AMD EPYC).", "r²SCAN+SOC single point with band energies, 3 runs (18 atoms, 16 k-points): from 27 s (bands at 12 k-points) to 77 s (bands at 40 k-points) on 16 vCPUs (Intel Xeon), summing to 2.4 min.", "r²SCAN+SOC single point with band energies, 3 runs (18 atoms, 16 k-points): from 2.7 min (bands at 174 k-points) to 6.0 min (bands at 173 k-points) on 16 vCPUs (Intel Xeon), summing to 14 min.", "BoltzTraP2, band interpolation and Boltzmann transport, 2 runs (18 atoms, 15 bands): 15 s (559 irreducible k-points) and 16 s (267 irreducible k-points) on 4 vCPUs (AMD EPYC).", "BoltzTraP2, band interpolation and search for valleys (18 atoms, 15 bands, 44 irreducible k-points): 3 s on 4 vCPUs (AMD EPYC).", "Together these used 4.6 vCPU-hours."]}}